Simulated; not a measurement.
{"formula": "Cs2CdPdF6", "space_group": "I4/mmm", "property": "relaxed structure and formation energy", "method": {"name": "r²SCAN", "program": "dft", "known_error": "On oxides and halides in our tests, it missed measured formation enthalpies by 0.07 eV per atom and volumes by 1% on average. Its competing phases and elements may have used any of our builds. Put on one zero, their energies agreed within 0.13 meV per atom in nine of ten, but about one magnetic run in fifty ended in another state."}, "notes": ["A learned potential took the relaxation's first steps, and DFT finished it. No distortion of lower symmetry was looked for, except any that an order of spins or orbitals brings, so the crystal may be unstable against one.", "The hull is built from a list of measured and predicted phases of these elements, in the same method. Most of those were relaxed by a learned potential and then loosely by DFT, which in a few left the potential's cell as it was.", "In our tests the cohesive energies of 22 transition metals missed by 0.4 eV per atom on average, and a compound carries its elements' errors in proportion.", "A label such as F1 counts that element's sites, in the structure's order.", "The formation energy is relative to bcc Cs, hcp Cd, fcc Pd (ferromagnetic in r²SCAN, unlike the real metal; the moments lower that metal by about 10 meV per Pd atom) and F₂ molecules.", "Our list of phases has no other structure of this formula, so none was compared.", "In our tests on compounds of Rh, Ir, Pd, Pt or Au with oxygen or a halogen, the gap in r²SCAN was typically 30 to 50% narrower than HSE06's, which may itself be too wide."], "values": {"formation_energy_eV_per_atom": -2.393, "energy_above_hull_meV_per_atom": 42, "cohesive_energy_eV_per_atom": 3.57, "band_gap_eV": 1.51, "gap_is_direct": false, "least_direct_gap_eV": 1.65, "density_g_per_cm3": 5.34, "volume_Å3_per_atom": 18.63, "magnetic_order": "none", "dimensions_of_bonding": 3, "is_polar": false, "nearest_neighbours_Å": {"Pd–F": 1.99, "Cd–F": 2.1, "Cs–F": 3.06}, "neighbours": {"Cs": "12 F (4 at 3.06 and 8 at 3.33 Å) [distorted CsF₁₂ cuboctahedron]", "Cd": "6 F (2 at 2.10 and 4 at 2.29 Å) [CdF₆ octahedron]", "Pd": "4 F at 1.99 Å [PdF₄ square]", "F1": "1 Cd at 2.10 Å and 4 Cs at 3.06 Å", "F2": "1 Pd at 1.99 Å, 1 Cd at 2.29 Å (Pd–F–Cd 180°) and 4 Cs at 3.33 Å"}, "shortest_distances_of_other_pairs_Å": {"Cs–Cd": 3.95, "Cs–Pd": 3.95}, "lowest_mixture_of_other_formulas": [{"formula": "CsCdF3", "space_group": "Pm-3m", "share_of_atoms": 0.5, "formation_energy_eV_per_atom": -2.729, "structure_is_from": "the Materials Project"}, {"formula": "CsPdF3", "space_group": "Pm-3m", "share_of_atoms": 0.5, "formation_energy_eV_per_atom": -2.141, "structure_is_from": "the Materials Project"}], "energy_above_that_mixture_meV_per_atom": 42}, "structure": {"cell": {"a": 6.051, "c": 10.178}, "sites": [["Cs", "4d", 0, 0.5, 0.25], ["Cd", "2a", 0, 0, 0], ["Pd", "2b", 0, 0, 0.5], ["F", "4e", 0, 0, 0.2063], ["F", "8h", 0.2678, 0.2678, 0]], "relaxed_in": "r²SCAN", "before_relaxation": {"source": "a calculated one from the Alexandria database", "space_group": "I4/mmm", "cell": {"a": 6.163, "c": 10.498}, "sites": [["Cs", "4d", 0, 0.5, 0.25], ["Cd", "2a", 0, 0, 0], ["Pd", "2b", 0, 0, 0.5], ["F", "4e", 0, 0, 0.2024], ["F", "8h", 0.2688, 0.2688, 0]]}}, "notes_on_the_results": {"notes": ["Through its 6 F, Cd shares corners with 4 Pd. Through its 4 F, Pd shares corners with 4 Cd. That count leaves out Cs.", "No moments survive from a start with parallel spins.", "The band gap is indirect, from Γ to the zone-boundary point k = (0.5, 0.5, 0.5). The least direct gap lies at the zone-boundary point k = (0.5, 0.5, 0.5). Here k is in the reciprocal axes of the conventional cell."]}, "run_times": {"relaxation_and_ground_state": ["The learned potential PET-MAD, first guess at the structure, which DFT may not use (10 atoms): 12 s on 4 vCPUs (AMD EPYC).", "r²SCAN single point, 2 runs (10 atoms): 12 s (200 k-points) and 19 s (75 k-points, spin-polarised) on 4 vCPUs (Intel Xeon).", "r²SCAN relaxation (10 atoms, 75 k-points, 5 steps): 14 s on 4 vCPUs (Intel Xeon).", "r²SCAN single point with band energies, 2 runs (10 atoms, 75 k-points): 13 s (bands at 39 k-points) and 13 s (bands at 13 k-points) on 4 vCPUs (Intel Xeon).", "Together these used 5.5 vCPU-minutes."]}}